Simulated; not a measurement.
{"material": "amorphous Ge₉In₇Te₇₂S₁₂", "nominal_atomic_percent": {"Ge": 9.0, "In": 7.0, "S": 12.0, "Te": 72.0}, "how_its_cells_were_made": "A learned potential (a NEP) cooled 6 melts of about 100 atoms (starting temperature 1200 K) at 0.7 K/ps, under 0.3 GPa, and another, PET-MAD, annealed them. VASP, in r²SCAN+rVV10 without spin, then relaxed each glass's atoms and volume at 0 K. The melts were cooled under a load, which was chosen to bring six trial glasses near their measured densities. So fast a quench leaves more disorder than a real glass has, and the composition may really crystallise or unmix.", "cell": "Number 4 of 6. One cell's values scatter about the glass's.", "atoms_in_the_cell": {"Ge": 9, "In": 8, "S": 12, "Te": 73}, "structure": {"method": "A learned potential's quench, last relaxed in r²SCAN+rVV10 by our DFT code.", "cubic_cell_side_angstrom": 15.118, "positions_angstrom": {"Ge": [[7.43, 5.04, 5.61], [2.62, 10.16, 5.77], [1.92, 2.79, 2.21], [0.22, 9.86, 5.17], [15.06, 13.18, 0.04], [0.1, 3.49, 14.13], [5.35, 2.77, 3.94], [0.91, 13.09, 11.64], [11.29, 9.18, 1.71]], "In": [[0.59, 0.63, 6.84], [11.32, 15.12, 5.93], [13.85, 13.0, 4.12], [8.72, 4.46, 2.44], [8.43, 12.28, 4.01], [13.06, 12.64, 7.5], [0.78, 10.71, 8.81], [11.47, 6.04, 14.55]], "S": [[11.7, 12.68, 5.31], [9.33, 4.24, 4.84], [12.1, 14.88, 8.21], [14.12, 10.17, 7.08], [6.57, 3.21, 2.12], [0.12, 13.4, 6.21], [14.3, 10.7, 3.43], [6.17, 3.17, 6.0], [14.49, 12.31, 10.16], [14.85, 14.32, 13.16], [9.98, 7.91, 0.34], [2.92, 11.31, 7.65]], "Te": [[0.6, 5.69, 12.91], [13.46, 14.6, 1.81], [3.34, 1.26, 6.99], [6.13, 0.76, 13.53], [6.6, 8.57, 7.1], [11.74, 6.02, 3.72], [5.98, 6.74, 4.24], [13.39, 7.59, 2.14], [10.73, 13.65, 1.48], [14.97, 0.93, 9.6], [0.66, 7.3, 4.61], [0.56, 8.48, 10.48], [8.65, 14.37, 8.58], [1.26, 0.41, 3.17], [11.54, 5.53, 10.09], [4.78, 12.77, 10.93], [1.87, 1.56, 13.82], [6.36, 11.81, 6.03], [7.16, 13.01, 1.57], [6.85, 7.75, 13.31], [5.95, 14.58, 9.14], [9.71, 9.67, 3.83], [11.11, 8.72, 9.51], [4.71, 2.32, 11.71], [7.81, 7.19, 2.14], [7.0, 3.68, 10.89], [5.09, 9.43, 14.57], [8.6, 15.06, 5.16], [8.94, 11.66, 8.02], [7.85, 6.15, 7.92], [2.16, 7.35, 1.38], [3.65, 2.88, 0.31], [14.78, 3.88, 1.56], [6.53, 5.73, 0.02], [0.75, 3.55, 9.98], [2.26, 13.62, 1.29], [2.98, 7.68, 13.86], [3.95, 8.64, 10.22], [3.15, 4.2, 4.01], [12.23, 1.85, 4.06], [4.69, 4.89, 8.46], [11.77, 13.97, 12.36], [9.56, 0.9, 2.67], [10.99, 2.83, 9.59], [2.3, 10.08, 1.77], [6.59, 9.38, 9.76], [11.78, 11.11, 15.07], [14.8, 2.64, 5.16], [8.84, 2.92, 12.74], [2.95, 7.57, 6.27], [5.21, 0.2, 3.32], [4.08, 5.99, 10.92], [4.24, 10.47, 3.7], [13.26, 7.44, 12.95], [11.72, 1.01, 14.12], [2.35, 14.62, 10.11], [10.6, 8.71, 12.23], [0.45, 6.98, 8.16], [13.1, 5.55, 7.56], [8.94, 14.22, 12.51], [9.57, 5.78, 12.35], [11.03, 3.84, 1.04], [11.71, 7.45, 6.08], [8.6, 2.76, 8.38], [2.14, 3.85, 7.54], [8.28, 10.86, 0.25], [14.53, 10.68, 14.52], [4.33, 13.84, 5.46], [13.03, 3.05, 12.77], [2.32, 11.29, 12.77], [4.29, 13.76, 13.55], [11.28, 11.53, 9.59], [7.9, 11.73, 12.74]]}}, "density": {"method": "The volume that VASP's r²SCAN+rVV10 gave after the learned potential's quench.", "known_error": "It was about 4% under the measured density in 32 chalcogenide glasses and films.", "g_per_cm3": 5.42}, "thermal_conductivity": {"method": "Calculated by the harmonic theory of Allen and Feldman, in r²SCAN+rVV10 without spin, by our plane-wave PAW DFT code. That relaxed the cell's atoms again at its volume, to 0.003 eV/Å, and found its force constants by perturbation theory, at 300 eV and Γ. They were interpolated to 4×4×4 wavevectors. The long-ranged forces of the Born charges are left out in this cell, where the filled and empty levels at that k-point, which may be a defect's, lie within 0.5 eV, and the levels there are smeared by 0.05 eV. A mode's diffusivity sums its couplings to the others by the heat flux, and we gave that sum's delta function a Gaussian's standard deviation of 0.28 meV, which is four spacings of the lower half of the modes. The modes have Bose–Einstein statistics, and the structure is frozen at every temperature. Anharmonicity, the long free paths of sound waves, any electrons' heat and a film's interfaces are left out.", "known_error": "It usually reads low, and it failed its check on changes. For about 35 chalcogenide glasses and films at room temperature, it gave a median of about 0.75 of the measured value, and 0.6 to 1.15 for eight in ten. Most bulk selenides read about 0.7, as did Ge₂Sb₂Te₅, the best-measured film, while one laboratory's films and two Te-rich glasses mostly read high. It followed the changes among bulk Ge–Ga–Se glasses, but among like tellurides it did worse than assuming none. Other temperatures are unchecked, and many such glasses soften or crystallise below 600 K.", "at_300_k_w_per_m_k": 0.126, "along_x_y_and_z_at_300_k_w_per_m_k": [0.132, 0.127, 0.118], "by_temperature_w_per_m_k": {"100 K": 0.119, "150 K": 0.123, "200 K": 0.125, "250 K": 0.125, "300 K": 0.126, "400 K": 0.126, "500 K": 0.126, "600 K": 0.126}}, "run_times": ["r²SCAN+rVV10 relaxation, perturbation theory and Allen–Feldman sums in our DFT code (102 atoms): 2,880 s on 16 vCPUs (AMD EPYC)."]}